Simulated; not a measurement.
{"formula": "SrMgF4", "space_group": "Cmc2_1", "property": "Seebeck coefficient against doping and temperature", "of": {"carriers": "electrons"}, "method": {"name": "Boltzmann equation at a constant relaxation time, on r²SCAN's bands with spin–orbit coupling", "program": "The DFT code and BoltzTraP2 26.3.1"}, "notes": ["BoltzTraP2 interpolated the bands from 138 k-points that symmetry leaves distinct, and misses further points near the edges by about 1 meV.", "Each mass is that of one parabolic band with as many electrons and the same conductivity or Seebeck coefficient.", "The values without an axis are for grains of all orientations side by side.", "While one sign of carrier conducts, the coefficient depends on how the relaxation time changes with energy, and not on its length. The second set of values has scattering in proportion to the density of states, which in doped crystals missed measurements by more, nearly always falling short, and sometimes had the wrong sign.", "The highest power factor is sought among the dopings of 10¹⁷ to 10²¹ per cm³ that give the coefficient the carriers' own sign, and leave the Fermi level within 0.5 eV of the gap.", "Doping only moves the Fermi level in the static crystal's bands, which is crude at 10²¹ per cm³. Phonon drag and polarons are left out, and whether the crystal can be so doped or so heated isn't calculated.", "The remaining notes are on the crystal's structure and ground state.", "The gap of a halide in r²SCAN is typically 25 to 35% too narrow, by our tests."], "caution": "Some of these results are doubtful; see the notes after them.", "values": {"net_doping_per_cm3": [1e+18, 1e+19, 1e+20, 1e+21], "seebeck_coefficient_microvolt_per_K": {"300 K": [-421, -229, -77, null], "600 K": [-511, -315, -137, null], "900 K": [-564, -367, -180, null]}, "seebeck_coefficient_with_scattering_by_density_of_states_microvolt_per_K": {"300 K": [-372, -185, -52, null], "600 K": [-463, -268, -99, null], "900 K": [-515, -318, -137, null]}, "seebeck_coefficient_by_axis_microvolt_per_K": {"a": {"300 K": [-421, -229, -77, null], "600 K": [-511, -314, -136, null], "900 K": [-564, -367, -180, null]}, "b": {"300 K": [-421, -229, -77, null], "600 K": [-511, -315, -137, null], "900 K": [-565, -368, -181, null]}, "c": {"300 K": [-421, -229, -77, null], "600 K": [-511, -315, -137, null], "900 K": [-564, -367, -180, null]}}, "conductivity_over_relaxation_time_1e18_per_ohm_m_s": {"300 K": [0.049, 0.49, 4.7, null], "600 K": [0.048, 0.48, 4.7, null], "900 K": [0.047, 0.47, 4.6, null]}, "conductivity_over_relaxation_time_by_axis_1e18_per_ohm_m_s": {"a": {"300 K": [0.046, 0.45, 4.4, null], "600 K": [0.045, 0.44, 4.3, null], "900 K": [0.043, 0.43, 4.2, null]}, "b": {"300 K": [0.053, 0.53, 5.1, null], "600 K": [0.052, 0.51, 5.0, null], "900 K": [0.05, 0.5, 4.9, null]}, "c": {"300 K": [0.048, 0.48, 4.7, null], "600 K": [0.047, 0.47, 4.6, null], "900 K": [0.046, 0.46, 4.5, null]}}, "fermi_level_above_the_conduction_band_bottom_eV": {"300 K": [-0.06, 0.01, 0.13, null], "600 K": [-0.18, -0.05, 0.12, null], "900 K": [-0.31, -0.13, 0.09, null]}, "conductivity_mass_in_electron_masses": {"300 K": [0.58, 0.58, 0.6, null], "600 K": [0.59, 0.59, 0.6, null], "900 K": [0.6, 0.61, 0.62, null]}, "seebeck_mass_in_electron_masses": {"300 K": [0.57, 0.57, 0.58, null], "600 K": [0.57, 0.57, 0.58, null], "900 K": [0.58, 0.58, 0.58, null]}, "highest_power_factor_over_relaxation_time_1e10_W_per_m_K2_s": {"300 K": 3.1, "600 K": 8.7, "900 K": 16}, "doping_at_that_power_factor_per_cm3": {"300 K": 4e+19, "600 K": 1e+20, "900 K": 2e+20}, "seebeck_coefficient_at_that_power_factor_microvolt_per_K": {"300 K": -130, "600 K": -132, "900 K": -135}, "gap_of_these_bands_eV": 7.75}, "structure": {"cell": {"a": 3.942, "b": 14.403, "c": 5.61}, "sites": [["Sr", "4a", 0, 0.1578, 0], ["Mg", "4a", 0, 0.4156, 0.0532], ["F", "4a", 0, 0.0844, 0.5743], ["F", "4a", 0, 0.2984, 0.2457], ["F", "4a", 0, 0.3384, 0.7684], ["F", "4a", 0, 0.4659, 0.3888]], "relaxed_in": "r²SCAN", "starting_structure": "a measured one from the Crystallography Open Database"}, "ground_state": {"method": "r²SCAN", "program": "dft", "energy_above_hull_meV_per_atom": 18, "magnetic_order": "none"}, "notes_on_the_results": {"notes": ["The bands have a gap of 7.75 eV, against a gap of 7.75 eV without spin–orbit coupling.", "Within 0.3 eV of their bottom, the conduction bands have minima at Γ (one valley).", "A null Seebeck coefficient at one doping is where the Fermi level would lie over 0.5 eV beyond the gap, which wasn't calculated."], "on_the_method": {"known_error": "In our only tests with gaps over 1 eV in r²SCAN, on three oxides and TiCoSb, whose gaps reach 2.2 eV, it fell short of all 14 measured coefficients, typically by a third."}}, "run_times": {"this_property": ["r²SCAN+SOC single point with band energies, 3 runs (12 atoms, 60 k-points): from 14 s (bands at 29 k-points) to 34 s (bands at 98 k-points) on 16 vCPUs (AMD EPYC), summing to 67 s.", "BoltzTraP2, band interpolation and Boltzmann transport (12 atoms, 32 bands, 138 irreducible k-points): 15 s on 4 vCPUs (AMD EPYC).", "BoltzTraP2, band interpolation and search for valleys (12 atoms, 32 bands, 138 irreducible k-points): 7 s on 4 vCPUs (AMD EPYC).", "Together these used 19 vCPU-minutes."]}}